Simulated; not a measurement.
{"material": "amorphous Ti₆₀Zr₂₈Mg₁₂ oxide", "nominal_atomic_percent": {"Mg": 4.17, "O": 65.28, "Ti": 20.83, "Zr": 9.72}, "how_its_cells_were_made": "The learned potential PET-MAD-S 1.6 cooled 6 melts of about 101 atoms (starting temperature 3300 to 4000 K) at 73 to 89 K/ps, with its pressure corrected to DFT's, to 45% of their starting temperature, and then to 300 K in a few ps. VASP, in r²SCAN+rVV10 without spin, then relaxed each glass's atoms and volume at 0 K. Springs kept the hot anions from pairing. So fast a quench leaves more disorder than a real glass has, and the composition may really crystallise or unmix.", "cell": "Number 1 of 6. One cell's values scatter about the glass's.", "atoms_in_the_cell": {"Mg": 4, "O": 66, "Ti": 21, "Zr": 10}, "structure": {"method": "A learned potential's quench, last relaxed in r²SCAN+rVV10 by our DFT code.", "cubic_cell_side_angstrom": 10.468, "positions_angstrom": {"Mg": [[3.13, 0.26, 9.15], [7.9, 1.27, 5.28], [0.16, 8.1, 10.06], [9.33, 3.51, 6.81]], "O": [[1.19, 7.78, 8.23], [0.69, 1.22, 2.6], [9.89, 0.86, 4.84], [1.53, 4.49, 9.21], [5.14, 0.58, 3.05], [8.73, 6.41, 5.72], [8.58, 8.81, 3.79], [5.83, 5.69, 2.22], [6.47, 7.88, 0.39], [4.33, 9.41, 10.46], [1.68, 9.51, 0.17], [3.61, 5.43, 3.49], [5.87, 1.6, 5.81], [9.47, 9.63, 9.32], [5.62, 8.05, 7.13], [5.88, 8.44, 3.03], [4.2, 10.24, 5.15], [2.87, 6.01, 6.58], [1.23, 0.68, 8.31], [0.84, 6.18, 3.16], [5.56, 2.94, 3.48], [8.08, 1.1, 3.15], [7.75, 3.25, 2.03], [8.22, 1.3, 10.29], [9.93, 8.94, 6.6], [3.08, 2.55, 3.26], [2.98, 1.61, 0.23], [1.43, 6.84, 0.56], [3.58, 2.83, 5.84], [6.11, 6.43, 8.85], [5.79, 4.68, 7.16], [0.44, 1.62, 0.19], [8.18, 4.91, 7.97], [0.13, 5.06, 7.24], [8.93, 7.67, 1.03], [5.65, 2.26, 0.76], [0.71, 6.94, 5.55], [10.06, 3.44, 3.17], [8.47, 5.86, 3.02], [6.58, 2.85, 8.83], [3.8, 9.3, 7.97], [10.12, 4.38, 0.66], [2.27, 4.14, 1.44], [3.33, 7.72, 4.38], [6.47, 10.45, 1.13], [0.7, 9.02, 3.74], [7.64, 5.21, 0.16], [8.2, 7.67, 7.74], [4.96, 1.03, 8.37], [5.96, 6.41, 4.9], [3.36, 3.15, 8.31], [3.66, 7.21, 9.26], [2.03, 0.77, 4.88], [7.31, 9.97, 6.17], [2.05, 9.11, 6.17], [4.35, 4.33, 0.1], [9.69, 2.96, 8.71], [3.9, 7.64, 1.76], [9.85, 6.52, 9.14], [0.72, 2.57, 6.32], [1.67, 4.4, 4.94], [2.99, 10.03, 2.47], [8.2, 3.33, 5.21], [9.17, 0.87, 7.35], [6.77, 9.77, 8.95], [9.44, 10.3, 1.53]], "Ti": [[4.93, 9.47, 1.9], [5.36, 8.11, 9.11], [6.46, 1.63, 2.35], [0.95, 5.37, 1.51], [10.09, 4.74, 9.25], [4.25, 1.68, 4.46], [4.99, 6.87, 3.49], [6.34, 1.3, 9.83], [10.02, 1.17, 9.06], [8.42, 9.5, 7.55], [6.79, 4.73, 9.06], [8.36, 4.07, 3.55], [2.71, 7.79, 7.41], [1.86, 0.56, 1.26], [2.88, 3.48, 10.1], [9.97, 6.95, 7.22], [2.18, 6.13, 4.69], [9.67, 10.15, 3.38], [2.95, 7.99, 0.34], [2.53, 9.4, 4.34], [7.43, 6.51, 1.34]], "Zr": [[1.99, 4.1, 7.03], [1.18, 2.51, 4.25], [0.65, 0.21, 6.41], [9.46, 2.07, 1.54], [5.35, 10.1, 6.75], [5.1, 2.84, 7.22], [8.02, 9.38, 0.32], [9.72, 7.22, 4.11], [4.35, 4.09, 2.22], [6.82, 6.41, 6.7]]}}, "density": {"method": "The volume that VASP's r²SCAN+rVV10 gave after the learned potential's quench.", "known_error": "It was 4% from the measured density (root mean square) in 45 oxide glasses and dense films.", "g_per_cm3": 4.44}, "thermal_conductivity": {"method": "Calculated by the harmonic theory of Allen and Feldman, in r²SCAN+rVV10 without spin, by our plane-wave PAW DFT code. That relaxed the cell's atoms again at its volume, to 0.003 eV/Å, and found its force constants by perturbation theory, at 500 eV and Γ. They were interpolated to 4×4×4 wavevectors, with the long-ranged forces of the Born charges. A mode's diffusivity sums its couplings to the others by the heat flux, and we gave that sum's delta function a Gaussian's standard deviation of 1.2 meV, which is four spacings of the lower half of the modes. The modes have Bose–Einstein statistics, and the structure is frozen at every temperature. Anharmonicity, the long free paths of sound waves, any electrons' heat and a film's interfaces are left out.", "known_error": "It usually reads low, and it failed its check on films. For about 55 bulk oxide glasses at room temperature, it gave a median 0.8 of the measured value, and 0.65 to 1.1 for eight in ten. About a quarter of those were measured as diffusivities, which we multiplied by our own heat capacities. For 19 oxide and nitride films the median was 0.8 too, but that range was 0.5 to 1.6, and it predicted the changes between one laboratory's films no better than assuming none. In–Zn and In–Ga–Zn oxides read 0.45 to 0.75, and no oxide of Hf or Zr could be checked. Other temperatures are nearly unchecked, and the cold values can be much lower still, as Si₃N₄'s was at 100 K.", "at_300_k_w_per_m_k": 1.17, "along_x_y_and_z_at_300_k_w_per_m_k": [1.13, 1.2, 1.19], "by_temperature_w_per_m_k": {"100 K": 0.519, "150 K": 0.769, "200 K": 0.951, "250 K": 1.08, "300 K": 1.17, "400 K": 1.29, "500 K": 1.35, "600 K": 1.39}}, "dielectric_response": {"method": "Perturbation theory in r²SCAN+rVV10 by our DFT code, on a shifted 2×2×2 mesh, with the ions' part from the harmonic modes at Γ. One soft mode can dominate that part in a cell.", "known_error": "These weren't themselves checked against measurements. In 356 oxide cells both constants were a median 2% above those of a method in VASP, whose static constant erred by about 25% against measured oxides. That one was 1.6 to 1.8 times too high for five of nine films with much La or Zr, and only 0.4 to 0.6 of the four highest measured constants, those of Nb₂O₅, SrTa₂O₆, LaLuO₃ and a bismuth borate.", "electronic_dielectric_constant": 5.15, "static_dielectric_constant": 24.4, "mean_born_charges_e": {"Mg": 2.37, "O": -2.55, "Ti": 5.07, "Zr": 5.22}}, "run_times": ["r²SCAN+rVV10 relaxation, perturbation theory with a field and Allen–Feldman sums in our DFT code (101 atoms): 508 s on 16 vCPUs (AMD EPYC)."]}